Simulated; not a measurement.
{"material": "ScAg₄ on diamond(110)", "family": "contacts to diamond", "design": {"semiconductor": "diamond", "face": "(110)", "contact": "ScAg4", "termination": null}, "name": "ScAg₄ on diamond(110)", "semiconductor": "diamond", "semiconductor_face": "(110)", "contact": "ScAg4", "contact_structure": "relaxed from COD 2105374", "contact_space_group": "I4/m", "spin": "none, so any magnetic order is left out", "terminating_element": null, "segregated_element": null, "method": "Periodic cells of alternating semiconductor and contact, each with two interfaces and its own orientation of the contact, which takes the strain. The learned potential PET-MAD chose each cell's endings and arrangement. Our DFT code then relaxed all but the semiconductor's middle in r²SCAN (PAW, 480 eV). A barrier joins r²SCAN's Fermi level to the bulk's HSE06 band edges through the electrostatic potential in that middle, with spin–orbit coupling in the valence edge. It and the interface energy are means of the cell's two interfaces. The interface energy is against the bulk semiconductor and the strained contact, whose strain energy is the learned potential's, at the chemical potentials given, which are in the middle of any range that is left free, and against the pure element for any added atoms. That with no reservoir has each cell at the potentials that favour it least, of those that the two crystals allow. A relaxation has settled once its forces are under 0.12 eV/Å and the next step promises under 0.03 eV, or once they are under 0.35 eV/Å and two steps have gained under 0.03 eV.", "check_against_measurements": {"summary": "This method failed its comparison with measurements on such contacts. Against published hole barriers of 38 contacts on bare or terminated diamond, it was 0.62 eV off (root mean square), and 0.31 eV too high on average. The difference between two contacts or terminations was 0.66 eV off, which ties with the 0.67 eV of predicting none. Compounds and interface energies are unchecked. That comparison came before terminated faces were made to keep their order, and a rerun of most of those cases was no better. The calculated gap is 5.30 eV, against a measured 5.47 (as quoted by Baumann and Nemanich, Journal of Applied Physics 83, 2072, 1998). So these values are this method's, and aren't known to be a real contact's.", "properties": {}}, "notes": ["every interface is clean and at 0 K; the search lets the outer 3 to 4 Å of each crystal mix, which for a reactive metal can take up most or all of the contact, as that may be only 11 Å thick", "the search is short and can miss the lowest arrangement, and the barriers have no image lowering or band bending", "the k-mesh is shifted to leave out the zone's centre, so states at a band's very edge aren't sampled; a negative barrier means that the Fermi level lies in the band, and its size is rough", "VASP supplied the band edges' small steps from the k-mesh to the true extrema, and the spin–orbit shift"], "electron_barrier_eV": 4.22, "hole_barrier_eV": 1.08, "hse06_band_gap_eV": 5.3, "interface_energy_J_per_m2": 3.64, "interface_energy_with_no_reservoir_J_per_m2": 4.02, "values_are": "means over the cells", "cells_without_a_result": 0, "barrier_standard_error_eV": 0.07, "barrier_standard_error_is": "from the 0.14 eV by which such a contact's cells usually scatter", "chemical_potentials_against_the_elements_eV": {"C": 0.0, "Sc": -0.49, "Ag": -0.12}, "cells": [{"contact_face": "(211)", "contact_strains_percent": [-0.8, -2.6], "area_angstrom2": 35.9, "formula": "C96Ag19Sc8", "electron_barrier_eV": 4.22, "hole_barrier_eV": 1.08, "interface_energy_J_per_m2": 3.61, "rough_electron_barriers_at_the_semiconductors_upper_and_lower_faces_from_the_field_in_its_middle_eV": [4.03, 4.41], "k_mesh": [6, 4, 1], "largest_force_eV_per_angstrom": 0.323, "relaxation_settled": true, "thickest_mixed_layer_angstrom": 0.0, "contact_atoms": 27, "contact_atoms_over_3.6_angstrom_from_the_semiconductors": 21, "structure_from_the_learned_potential": {"lattice_angstrom": [[-5.035, 0.0, 0.0], [-2.518, -7.121, 0.0], [2.067, 1.434, 29.869]], "species": ["Ag", "Ag", "Ag", "Ag", "Ag", "Sc", "Sc", "Sc", "C", "C", "C", "C", "C", "C", "C", "C", "C", "C", "C", "C", "C", "C", "C", "C", "C", "C", "C", "C", "C", "C", "C", "C", "C", "C", "C", "C", "C", "C", "C", "C", "C", "C", "C", "C", "C", "C", "C", "C", "C", "C", "C", "C", "C", "C", "C", "C", "C", "C", "C", "C", "C", "C", "C", "C", "C", "C", "C", "C", "C", "C", "C", "C", "C", "C", "C", "C", "C", "C", "C", "C", "C", "C", "C", "C", "C", "C", "C", "C", "C", "C", "C", "C", "C", "C", "C", "C", "C", "C", "C", "C", "C", "C", "C", "C", "Sc", "Sc", "Ag", "Ag", "Ag", "Ag", "Ag", "Ag", "Sc", "Ag", "Ag", "Ag", "Ag", "Sc", "Ag", "Ag", "Ag", "Ag", "Sc"], "cartesian_positions_angstrom": [[-1.977, -1.246, -12.03], [-2.676, -6.042, -11.556], [-6.28, -3.748, -10.851], [-4.522, -1.464, -10.564], [-5.088, -6.25, -10.297], [-2.113, -1.696, -8.799], [-4.264, -3.822, -8.632], [-2.28, -6.34, -8.428], [-5.024, -0.967, -6.98], [-3.747, -1.786, -6.985], [-2.524, -4.461, -6.905], [-3.768, -5.286, -6.896], [-2.507, -0.932, -6.879], [-6.286, -5.267, -6.894], [-1.226, -1.778, -6.88], [-5.032, -4.469, -6.83], [-7.545, -7.118, -5.694], [-3.765, -6.25, -5.692], [-3.771, -2.674, -5.678], [-5.033, -7.108, -5.688], [-2.514, -3.536, -5.684], [-6.295, -6.237, -5.677], [-1.247, -2.686, -5.665], [-5.022, -3.548, -5.64], [-5.026, -0.893, -4.416], [-3.763, -1.779, -4.413], [-2.512, -0.886, -4.398], [-6.289, -5.343, -4.404], [-2.516, -4.452, -4.411], [-3.769, -5.354, -4.408], [-1.254, -1.783, -4.407], [-5.024, -4.452, -4.394], [-5.036, -3.561, -3.147], [-6.294, -6.231, -3.147], [-2.518, -3.561, -3.147], [-3.777, -6.231, -3.147], [-2.518, 0.0, -3.147], [-3.777, -2.67, -3.147], [0.0, 0.0, -3.147], [-1.259, -2.67, -3.147], [-3.777, -1.78, -1.888], [-5.036, -4.451, -1.888], [-1.259, -1.78, -1.888], [-2.518, -4.451, -1.888], [-3.777, -5.341, -1.888], [-2.518, -0.89, -1.888], [-6.294, -5.341, -1.888], [-5.036, -0.89, -1.888], [-2.518, 0.0, -0.629], [-3.777, -2.67, -0.629], [0.0, 0.0, -0.629], [-1.259, -2.67, -0.629], [-2.518, -3.561, -0.629], [-3.777, -6.231, -0.629], [-5.036, -3.561, -0.629], [-6.294, -6.231, -0.629], [-3.777, -5.341, 0.629], [-2.518, -0.89, 0.629], [-6.294, -5.341, 0.629], [-5.036, -0.89, 0.629], [-1.259, -1.78, 0.629], [-2.518, -4.451, 0.629], [-3.777, -1.78, 0.629], [-5.036, -4.451, 0.629], [-2.518, -3.561, 1.888], [-3.777, -6.231, 1.888], [-5.036, -3.561, 1.888], [-6.294, -6.231, 1.888], [0.0, 0.0, 1.888], [-1.259, -2.67, 1.888], [-2.518, 0.0, 1.888], [-3.777, -2.67, 1.888], [-1.259, -1.78, 3.147], [-2.518, -4.451, 3.147], [-3.777, -1.78, 3.147], [-5.036, -4.451, 3.147], [-6.294, -5.341, 3.147], [-5.036, -0.89, 3.147], [-3.777, -5.341, 3.147], [-2.518, -0.89, 3.147], [-5.042, -7.125, 4.399], [-6.299, -6.232, 4.402], [-5.038, -3.559, 4.401], [-2.521, -7.119, 4.4], [-3.781, -2.67, 4.402], [-1.261, -2.67, 4.407], [-3.782, -6.233, 4.406], [-2.522, -3.56, 4.408], [-6.302, -5.328, 5.664], [-3.78, -1.774, 5.661], [-2.526, -0.9, 5.67], [-1.264, -1.763, 5.67], [-3.783, -5.335, 5.674], [-2.527, -4.472, 5.668], [-5.036, -0.929, 5.682], [-5.041, -4.478, 5.701], [-2.527, -7.025, 6.796], [-5.041, -3.464, 6.842], [-6.315, -6.284, 6.906], [-5.047, -7.091, 6.915], [-1.27, -2.738, 6.914], [-3.781, -2.723, 6.913], [-3.78, -6.284, 6.922], [-2.533, -3.567, 6.931], [-2.563, -1.586, 8.441], [-2.554, -5.332, 8.556], [-5.364, -3.305, 9.226], [-4.562, -0.797, 10.268], [-5.111, -5.753, 10.474], [-3.211, -3.378, 10.92], [-1.89, -1.054, 11.589], [-2.585, -5.858, 11.995], [-5.794, -3.607, 12.327], [-4.26, -1.296, 13.049], [-5.048, -6.118, 13.477], [-3.31, -3.829, 13.902], [-1.675, -1.579, 14.465], [-2.493, -6.39, 14.927], [-5.813, -4.089, 15.39], [-4.165, -1.829, 15.94], [-4.98, -6.662, 16.378], [-3.261, -4.358, 16.798], [-1.644, -2.088, 17.481]]}, "structure_relaxed_in_r2scan": {"lattice_angstrom": [[-5.035, 0.0, 0.0], [-2.518, -7.121, 0.0], [2.117, 1.372, 29.717]], "species": ["Ag", "Ag", "Ag", "Ag", "Ag", "Sc", "Sc", "Sc", "C", "C", "C", "C", "C", "C", "C", "C", "C", "C", "C", "C", "C", "C", "C", "C", "C", "C", "C", "C", "C", "C", "C", "C", "C", "C", "C", "C", "C", "C", "C", "C", "C", "C", "C", "C", "C", "C", "C", "C", "C", "C", "C", "C", "C", "C", "C", "C", "C", "C", "C", "C", "C", "C", "C", "C", "C", "C", "C", "C", "C", "C", "C", "C", "C", "C", "C", "C", "C", "C", "C", "C", "C", "C", "C", "C", "C", "C", "C", "C", "C", "C", "C", "C", "C", "C", "C", "C", "C", "C", "C", "C", "C", "C", "C", "C", "Sc", "Sc", "Ag", "Ag", "Ag", "Ag", "Ag", "Ag", "Sc", "Ag", "Ag", "Ag", "Ag", "Sc", "Ag", "Ag", "Ag", "Ag", "Sc"], "cartesian_positions_angstrom": [[-1.951, -1.137, -11.971], [-2.577, -5.951, -11.553], [-6.315, -3.59, -10.724], [-4.444, -1.342, -10.556], [-4.968, -5.999, -10.261], [-1.933, -1.394, -8.82], [-4.198, -3.529, -8.516], [-2.255, -6.247, -8.461], [-5.065, -0.929, -6.986], [-3.766, -1.741, -6.976], [-2.545, -4.488, -6.856], [-3.79, -5.27, -6.864], [-2.536, -0.908, -6.863], [-6.303, -5.264, -6.848], [-1.244, -1.771, -6.858], [-5.058, -4.497, -6.834], [-7.568, -7.12, -5.691], [-3.786, -6.254, -5.685], [-3.773, -2.658, -5.683], [-5.047, -7.107, -5.677], [-2.519, -3.517, -5.671], [-6.314, -6.242, -5.668], [-1.257, -2.667, -5.66], [-5.031, -3.53, -5.659], [-5.037, -0.889, -4.417], [-3.779, -1.772, -4.41], [-2.526, -0.886, -4.402], [-6.299, -5.338, -4.399], [-2.523, -4.453, -4.413], [-3.782, -5.338, -4.407], [-1.264, -1.767, -4.393], [-5.037, -4.446, -4.407], [-5.036, -3.561, -3.147], [-6.294, -6.231, -3.147], [-2.518, -3.561, -3.147], [-3.777, -6.231, -3.147], [-2.518, 0.0, -3.147], [-3.777, -2.67, -3.147], [0.0, 0.0, -3.147], [-1.259, -2.67, -3.147], [-3.777, -1.78, -1.888], [-5.036, -4.451, -1.888], [-1.259, -1.78, -1.888], [-2.518, -4.451, -1.888], [-3.777, -5.341, -1.888], [-2.518, -0.89, -1.888], [-6.294, -5.341, -1.888], [-5.036, -0.89, -1.888], [-2.518, 0.0, -0.629], [-3.777, -2.67, -0.629], [0.0, 0.0, -0.629], [-1.259, -2.67, -0.629], [-2.518, -3.561, -0.629], [-3.777, -6.231, -0.629], [-5.036, -3.561, -0.629], [-6.294, -6.231, -0.629], [-3.777, -5.341, 0.629], [-2.518, -0.89, 0.629], [-6.294, -5.341, 0.629], [-5.036, -0.89, 0.629], [-1.259, -1.78, 0.629], [-2.518, -4.451, 0.629], [-3.777, -1.78, 0.629], [-5.036, -4.451, 0.629], [-2.518, -3.561, 1.888], [-3.777, -6.231, 1.888], [-5.036, -3.561, 1.888], [-6.294, -6.231, 1.888], [0.0, 0.0, 1.888], [-1.259, -2.67, 1.888], [-2.518, 0.0, 1.888], [-3.777, -2.67, 1.888], [-1.259, -1.78, 3.147], [-2.518, -4.451, 3.147], [-3.777, -1.78, 3.147], [-5.036, -4.451, 3.147], [-6.294, -5.341, 3.147], [-5.036, -0.89, 3.147], [-3.777, -5.341, 3.147], [-2.518, -0.89, 3.147], [-5.044, -7.123, 4.403], [-6.298, -6.228, 4.41], [-5.037, -3.558, 4.41], [-2.518, -7.116, 4.402], [-3.782, -2.674, 4.404], [-1.262, -2.682, 4.404], [-3.782, -6.239, 4.405], [-2.526, -3.565, 4.406], [-6.294, -5.32, 5.68], [-3.782, -1.772, 5.66], [-2.526, -0.897, 5.657], [-1.272, -1.775, 5.666], [-3.778, -5.335, 5.68], [-2.524, -4.464, 5.668], [-5.046, -0.936, 5.683], [-5.03, -4.482, 5.714], [-2.527, -7.019, 6.745], [-5.041, -3.456, 6.837], [-6.313, -6.304, 6.897], [-5.046, -7.111, 6.885], [-1.269, -2.732, 6.882], [-3.786, -2.71, 6.883], [-3.779, -6.309, 6.907], [-2.534, -3.553, 6.915], [-2.541, -1.599, 8.407], [-2.531, -5.246, 8.494], [-5.384, -3.273, 9.234], [-4.522, -0.79, 10.206], [-5.028, -5.778, 10.348], [-3.187, -3.423, 10.848], [-1.865, -1.086, 11.479], [-2.539, -5.886, 11.923], [-5.758, -3.633, 12.238], [-4.212, -1.334, 12.976], [-5.005, -6.151, 13.365], [-3.255, -3.848, 13.809], [-1.638, -1.592, 14.366], [-2.442, -6.41, 14.832], [-5.747, -4.102, 15.271], [-4.131, -1.85, 15.872], [-4.923, -6.672, 16.268], [-3.178, -4.365, 16.667], [-1.611, -2.097, 17.417]]}}, {"contact_face": "(110)", "contact_strains_percent": [-0.9, -4.8], "area_angstrom2": 53.8, "formula": "C168Ag36Sc16", "electron_barrier_eV": 4.28, "hole_barrier_eV": 1.01, "interface_energy_J_per_m2": 3.51, "k_mesh": [6, 4, 1], "largest_force_eV_per_angstrom": 0.239, "relaxation_settled": true, "thickest_mixed_layer_angstrom": 0.0, "contact_atoms": 52, "contact_atoms_over_3.6_angstrom_from_the_semiconductors": 40, "structure_from_the_learned_potential": {"lattice_angstrom": [[5.035, 0.0, 0.0], [0.0, 10.682, 0.0], [-0.007, -3.652, 36.133]], "species": ["Ag", "Ag", "Ag", "Ag", "Ag", "Ag", "Ag", "Ag", "Ag", "Sc", "Sc", "Sc", "Sc", "Sc", "C", "C", "C", "C", "C", "C", "C", "C", "C", "C", "C", "C", "C", "C", "C", "C", "C", "C", "C", "C", "C", "C", "C", "C", "C", "C", "C", "C", "C", "C", "C", "C", "C", "C", "C", "C", "C", "C", "C", "C", "C", "C", "C", "C", "C", "C", "C", "C", "C", "C", "C", "C", "C", "C", "C", "C", "C", "C", "C", "C", "C", "C", "C", "C", "C", "C", "C", "C", "C", "C", "C", "C", "C", "C", "C", "C", "C", "C", "C", "C", "C", "C", "C", "C", "C", "C", "C", "C", "C", "C", "C", "C", "C", "C", "C", "C", "C", "C", "C", "C", "C", "C", "C", "C", "C", "C", "C", "C", "C", "C", "C", "C", "C", "C", "C", "C", "C", "C", "C", "C", "C", "C", "C", "C", "C", "C", "C", "C", "C", "C", "C", "C", "C", "C", "C", "C", "C", "C", "C", "C", "C", "C", "C", "C", "C", "C", "C", "C", "C", "C", "C", "C", "C", "C", "C", "C", "C", "C", "C", "C", "C", "C", "C", "C", "C", "C", "C", "C", "Sc", "Sc", "Sc", "Sc", "Sc", "Ag", "Ag", "Ag", "Ag", "Ag", "Ag", "Ag", "Ag", "Ag", "Ag", "Ag", "Ag", "Sc", "Sc", "Sc", "Ag", "Ag", "Ag", "Ag", "Ag", "Ag", "Ag", "Ag", "Ag", "Ag", "Ag", "Ag", "Sc", "Sc", "Sc", "Ag", "Ag", "Ag"], "cartesian_positions_angstrom": [[1.982, 5.59, -13.708], [0.459, 9.213, -13.876], [3.438, 2.053, -13.237], [0.9, 3.419, -12.512], [4.434, 6.517, -12.795], [3.287, 9.88, -12.454], [1.663, 7.754, -11.933], [0.936, 0.703, -11.961], [3.504, 4.313, -11.276], [3.854, 7.536, -10.17], [3.734, 0.676, -10.138], [1.296, 5.952, -9.824], [1.238, 2.743, -9.734], [1.272, 9.654, -9.73], [2.537, 7.133, -8.225], [1.263, 7.962, -8.216], [1.268, 0.908, -8.196], [-0.011, 0.08, -8.203], [5.037, 7.128, -8.21], [1.261, 4.425, -8.164], [2.522, 3.582, -8.145], [2.538, 0.072, -8.193], [5.037, 3.581, -8.139], [3.784, 8.003, -8.15], [3.781, 0.916, -8.1], [3.78, 4.311, -8.073], [3.779, 5.354, -6.965], [2.527, 6.215, -6.949], [1.262, 8.916, -6.966], [5.03, 6.22, -6.945], [-0.001, 9.794, -6.955], [1.26, 5.352, -6.931], [3.779, 8.918, -6.952], [2.526, 9.793, -6.95], [1.268, 1.798, -6.929], [2.528, 2.658, -6.899], [3.782, 1.795, -6.9], [0.002, 2.654, -6.894], [2.521, 7.122, -5.688], [5.034, 7.121, -5.679], [1.258, 8.009, -5.686], [-0.001, 0.001, -5.679], [3.778, 8.017, -5.679], [1.261, 0.881, -5.674], [2.515, 3.557, -5.654], [1.258, 4.454, -5.653], [2.521, 10.679, -5.675], [3.777, 0.894, -5.649], [3.774, 4.443, -5.663], [0.001, 3.559, -5.655], [-0.001, 6.234, -4.411], [2.522, 6.237, -4.412], [0.002, 9.79, -4.415], [3.779, 8.898, -4.413], [1.261, 1.772, -4.408], [1.259, 8.899, -4.415], [1.26, 5.35, -4.403], [3.778, 5.342, -4.413], [2.518, 9.787, -4.411], [2.517, 2.67, -4.398], [3.779, 1.779, -4.395], [5.04, 2.67, -4.398], [0.0, 7.121, -3.147], [3.777, 4.451, -3.147], [0.0, 0.0, -3.147], [3.777, 8.011, -3.147], [0.0, 3.561, -3.147], [3.777, 0.89, -3.147], [2.518, 7.121, -3.147], [1.259, 4.451, -3.147], [2.518, 0.0, -3.147], [1.259, 8.011, -3.147], [2.518, 3.561, -3.147], [1.259, 0.89, -3.147], [1.259, 8.902, -1.888], [0.0, 6.231, -1.888], [1.259, 1.78, -1.888], [0.0, 9.792, -1.888], [1.259, 5.341, -1.888], [0.0, 2.67, -1.888], [3.777, 8.902, -1.888], [2.518, 6.231, -1.888], [3.777, 1.78, -1.888], [2.518, 9.792, -1.888], [3.777, 5.341, -1.888], [2.518, 2.67, -1.888], [2.518, 0.0, -0.629], [1.259, 8.011, -0.629], [2.518, 3.561, -0.629], [1.259, 0.89, -0.629], [2.518, 7.121, -0.629], [1.259, 4.451, -0.629], [0.0, 0.0, -0.629], [3.777, 8.011, -0.629], [0.0, 3.561, -0.629], [3.777, 0.89, -0.629], [0.0, 7.121, -0.629], [3.777, 4.451, -0.629], [3.777, 1.78, 0.629], [2.518, 9.792, 0.629], [3.777, 5.341, 0.629], [2.518, 2.67, 0.629], [3.777, 8.902, 0.629], [2.518, 6.231, 0.629], [1.259, 1.78, 0.629], [0.0, 9.792, 0.629], [1.259, 5.341, 0.629], [0.0, 2.67, 0.629], [1.259, 8.902, 0.629], [0.0, 6.231, 0.629], [0.0, 3.561, 1.888], [3.777, 0.89, 1.888], [0.0, 7.121, 1.888], [3.777, 4.451, 1.888], [0.0, 0.0, 1.888], [3.777, 8.011, 1.888], [2.518, 3.561, 1.888], [1.259, 0.89, 1.888], [2.518, 7.121, 1.888], [1.259, 4.451, 1.888], [2.518, 0.0, 1.888], [1.259, 8.011, 1.888], [1.259, 5.341, 3.147], [0.0, 2.67, 3.147], [1.259, 8.902, 3.147], [0.0, 6.231, 3.147], [1.259, 1.78, 3.147], [0.0, 9.792, 3.147], [3.777, 5.341, 3.147], [2.518, 2.67, 3.147], [3.777, 8.902, 3.147], [2.518, 6.231, 3.147], [3.777, 1.78, 3.147], [2.518, 9.792, 3.147], [1.258, 4.449, 4.398], [2.518, 0.001, 4.405], [2.52, 3.563, 4.402], [5.034, -0.001, 4.409], [5.032, 3.563, 4.405], [1.257, 0.887, 4.4], [3.776, 0.893, 4.407], [2.517, 7.12, 4.41], [3.777, 8.01, 4.405], [3.778, 4.457, 4.408], [-0.001, 7.12, 4.408], [1.256, 8.009, 4.417], [1.259, 5.339, 5.643], [2.519, 2.669, 5.661], [3.775, 1.781, 5.663], [1.262, 1.774, 5.657], [3.776, 8.899, 5.667], [2.518, 9.794, 5.668], [5.04, 2.663, 5.664], [2.522, 6.231, 5.671], [1.26, 8.908, 5.678], [3.788, 5.344, 5.673], [0.008, 6.24, 5.673], [5.032, 9.79, 5.674], [1.268, 4.434, 6.888], [2.521, 3.564, 6.917], [0.0, 3.563, 6.918], [2.513, 0.019, 6.918], [3.78, 8.008, 6.939], [1.25, 0.887, 6.929], [5.026, 0.011, 6.928], [3.783, 4.416, 6.933], [3.772, 0.886, 6.94], [2.531, 7.134, 6.942], [5.037, 7.133, 6.958], [1.257, 7.988, 6.988], [1.294, 5.376, 8.067], [1.256, 9.014, 8.106], [3.765, 1.806, 8.14], [3.81, 5.336, 8.143], [2.55, 6.18, 8.156], [0.015, 6.158, 8.169], [2.485, 2.678, 8.178], [3.765, 8.867, 8.178], [1.255, 1.819, 8.178], [2.495, 9.79, 8.184], [5.027, 9.767, 8.204], [5.026, 2.657, 8.22], [0.779, 4.398, 9.779], [1.134, 0.399, 9.841], [3.661, 6.763, 9.946], [3.68, 9.732, 10.064], [3.556, 2.649, 10.069], [1.26, 8.176, 11.205], [2.751, 4.717, 11.835], [4.149, 0.835, 12.094], [1.586, 2.21, 12.261], [0.205, 5.82, 12.496], [3.887, 8.802, 12.649], [1.38, 10.168, 13.305], [4.315, 3.17, 13.627], [2.665, 6.682, 13.713], [3.675, 0.517, 14.71], [0.286, 7.745, 14.72], [1.818, 4.176, 14.592], [1.133, 1.609, 15.457], [2.772, 8.763, 15.642], [4.383, 5.247, 15.61], [0.276, 9.821, 16.601], [1.887, 6.268, 16.641], [3.622, 2.716, 16.551], [2.78, 0.221, 17.533], [4.412, 7.34, 17.609], [1.092, 3.753, 17.512], [0.298, 1.266, 18.468], [1.92, 8.414, 18.553], [3.602, 4.854, 18.559], [2.841, 2.32, 19.444], [4.439, 9.481, 19.466], [1.061, 5.926, 19.499], [0.34, 3.34, 20.433], [1.96, 10.539, 20.477], [3.528, 7.043, 20.609], [4.447, 0.794, 21.438], [0.979, 8.185, 21.464], [2.886, 4.41, 21.408]]}, "structure_relaxed_in_r2scan": {"lattice_angstrom": [[5.035, 0.0, 0.0], [0.0, 10.682, 0.0], [0.02, -3.742, 36.029]], "species": ["Ag", "Ag", "Ag", "Ag", "Ag", "Ag", "Ag", "Ag", "Ag", "Sc", "Sc", "Sc", "Sc", "Sc", "C", "C", "C", "C", "C", "C", "C", "C", "C", "C", "C", "C", "C", "C", "C", "C", "C", "C", "C", "C", "C", "C", "C", "C", "C", "C", "C", "C", "C", "C", "C", "C", "C", "C", "C", "C", "C", "C", "C", "C", "C", "C", "C", "C", "C", "C", "C", "C", "C", "C", "C", "C", "C", "C", "C", "C", "C", "C", "C", "C", "C", "C", "C", "C", "C", "C", "C", "C", "C", "C", "C", "C", "C", "C", "C", "C", "C", "C", "C", "C", "C", "C", "C", "C", "C", "C", "C", "C", "C", "C", "C", "C", "C", "C", "C", "C", "C", "C", "C", "C", "C", "C", "C", "C", "C", "C", "C", "C", "C", "C", "C", "C", "C", "C", "C", "C", "C", "C", "C", "C", "C", "C", "C", "C", "C", "C", "C", "C", "C", "C", "C", "C", "C", "C", "C", "C", "C", "C", "C", "C", "C", "C", "C", "C", "C", "C", "C", "C", "C", "C", "C", "C", "C", "C", "C", "C", "C", "C", "C", "C", "C", "C", "C", "C", "C", "C", "C", "C", "Sc", "Sc", "Sc", "Sc", "Sc", "Ag", "Ag", "Ag", "Ag", "Ag", "Ag", "Ag", "Ag", "Ag", "Ag", "Ag", "Ag", "Sc", "Sc", "Sc", "Ag", "Ag", "Ag", "Ag", "Ag", "Ag", "Ag", "Ag", "Ag", "Ag", "Ag", "Ag", "Sc", "Sc", "Sc", "Ag", "Ag", "Ag"], "cartesian_positions_angstrom": [[1.916, 5.721, -13.625], [0.432, 9.341, -13.822], [3.404, 2.099, -13.253], [0.855, 3.469, -12.573], [4.382, 6.703, -12.726], [3.315, 10.007, -12.346], [1.69, 7.876, -11.893], [0.927, 0.808, -11.962], [3.434, 4.362, -11.436], [3.933, 7.826, -10.127], [3.685, 0.984, -10.088], [1.332, 6.095, -9.73], [1.212, 2.884, -9.777], [1.29, 9.816, -9.706], [2.533, 7.164, -8.188], [1.242, 7.99, -8.229], [1.27, 0.917, -8.207], [-0.019, 0.079, -8.166], [5.022, 7.145, -8.171], [1.254, 4.42, -8.164], [2.529, 3.581, -8.137], [2.546, 0.079, -8.153], [5.011, 3.584, -8.13], [3.773, 7.997, -8.109], [3.784, 0.902, -8.067], [3.77, 4.306, -8.035], [3.773, 5.367, -6.969], [2.516, 6.225, -6.955], [1.256, 8.917, -6.956], [5.033, 6.219, -6.951], [-0.0, 9.795, -6.953], [1.257, 5.345, -6.932], [3.778, 8.924, -6.936], [2.519, 9.791, -6.951], [1.259, 1.793, -6.931], [2.52, 2.654, -6.898], [3.776, 1.8, -6.886], [-0.005, 2.654, -6.897], [2.517, 7.125, -5.679], [5.032, 7.122, -5.677], [1.256, 8.01, -5.687], [0.001, 0.001, -5.667], [3.776, 8.018, -5.669], [1.259, 0.884, -5.668], [2.515, 3.562, -5.654], [1.258, 4.453, -5.661], [2.516, 10.681, -5.666], [3.776, 0.887, -5.645], [3.775, 4.438, -5.66], [0.002, 3.562, -5.654], [-0.001, 6.234, -4.412], [2.516, 6.235, -4.412], [0.001, 9.788, -4.409], [3.776, 8.901, -4.406], [1.259, 1.779, -4.407], [1.258, 8.9, -4.414], [1.258, 5.344, -4.408], [3.775, 5.348, -4.412], [2.516, 9.788, -4.409], [2.517, 2.667, -4.397], [3.776, 1.778, -4.395], [5.035, 2.668, -4.397], [0.0, 7.121, -3.147], [3.777, 4.451, -3.147], [0.0, 0.0, -3.147], [3.777, 8.011, -3.147], [0.0, 3.561, -3.147], [3.777, 0.89, -3.147], [2.518, 7.121, -3.147], [1.259, 4.451, -3.147], [2.518, 0.0, -3.147], [1.259, 8.011, -3.147], [2.518, 3.561, -3.147], [1.259, 0.89, -3.147], [1.259, 8.902, -1.888], [0.0, 6.231, -1.888], [1.259, 1.78, -1.888], [0.0, 9.792, -1.888], [1.259, 5.341, -1.888], [0.0, 2.67, -1.888], [3.777, 8.902, -1.888], [2.518, 6.231, -1.888], [3.777, 1.78, -1.888], [2.518, 9.792, -1.888], [3.777, 5.341, -1.888], [2.518, 2.67, -1.888], [2.518, 0.0, -0.629], [1.259, 8.011, -0.629], [2.518, 3.561, -0.629], [1.259, 0.89, -0.629], [2.518, 7.121, -0.629], [1.259, 4.451, -0.629], [0.0, 0.0, -0.629], [3.777, 8.011, -0.629], [0.0, 3.561, -0.629], [3.777, 0.89, -0.629], [0.0, 7.121, -0.629], [3.777, 4.451, -0.629], [3.777, 1.78, 0.629], [2.518, 9.792, 0.629], [3.777, 5.341, 0.629], [2.518, 2.67, 0.629], [3.777, 8.902, 0.629], [2.518, 6.231, 0.629], [1.259, 1.78, 0.629], [0.0, 9.792, 0.629], [1.259, 5.341, 0.629], [0.0, 2.67, 0.629], [1.259, 8.902, 0.629], [0.0, 6.231, 0.629], [0.0, 3.561, 1.888], [3.777, 0.89, 1.888], [0.0, 7.121, 1.888], [3.777, 4.451, 1.888], [0.0, 0.0, 1.888], [3.777, 8.011, 1.888], [2.518, 3.561, 1.888], [1.259, 0.89, 1.888], [2.518, 7.121, 1.888], [1.259, 4.451, 1.888], [2.518, 0.0, 1.888], [1.259, 8.011, 1.888], [1.259, 5.341, 3.147], [0.0, 2.67, 3.147], [1.259, 8.902, 3.147], [0.0, 6.231, 3.147], [1.259, 1.78, 3.147], [0.0, 9.792, 3.147], [3.777, 5.341, 3.147], [2.518, 2.67, 3.147], [3.777, 8.902, 3.147], [2.518, 6.231, 3.147], [3.777, 1.78, 3.147], [2.518, 9.792, 3.147], [1.259, 4.45, 4.4], [2.516, 0.001, 4.404], [2.519, 3.561, 4.402], [5.034, -0.0, 4.406], [5.035, 3.563, 4.406], [1.257, 0.889, 4.403], [3.777, 0.888, 4.407], [2.518, 7.122, 4.408], [3.776, 8.012, 4.409], [3.778, 4.45, 4.406], [-0.0, 7.124, 4.411], [1.258, 8.009, 4.415], [1.26, 5.341, 5.654], [2.52, 2.668, 5.656], [3.776, 1.782, 5.661], [1.256, 1.784, 5.654], [3.772, 8.901, 5.67], [2.514, 9.793, 5.669], [5.036, 2.666, 5.669], [2.518, 6.23, 5.664], [1.255, 8.91, 5.676], [3.78, 5.342, 5.669], [-0.0, 6.23, 5.67], [5.029, 9.789, 5.673], [1.272, 4.435, 6.905], [2.532, 3.562, 6.915], [0.008, 3.565, 6.933], [2.504, 0.025, 6.918], [3.764, 8.002, 6.938], [1.251, 0.894, 6.918], [5.02, 0.015, 6.928], [3.786, 4.421, 6.932], [3.768, 0.887, 6.945], [2.526, 7.123, 6.941], [5.033, 7.129, 6.955], [1.252, 7.977, 6.975], [1.304, 5.392, 8.087], [1.22, 9.002, 8.088], [3.796, 1.792, 8.151], [3.811, 5.338, 8.148], [2.543, 6.171, 8.139], [0.019, 6.158, 8.154], [2.497, 2.673, 8.144], [3.733, 8.882, 8.176], [1.285, 1.836, 8.127], [2.441, 9.791, 8.147], [4.983, 9.745, 8.193], [5.036, 2.643, 8.221], [0.646, 4.445, 9.775], [0.842, 0.537, 9.72], [3.682, 6.899, 9.857], [3.479, 9.865, 10.036], [3.43, 2.769, 10.047], [1.256, 8.183, 11.213], [2.724, 4.852, 11.767], [4.068, 0.938, 12.067], [1.519, 2.29, 12.219], [0.195, 5.862, 12.498], [3.873, 8.921, 12.603], [1.333, 10.244, 13.25], [4.27, 3.268, 13.549], [2.679, 6.771, 13.662], [3.632, 0.585, 14.672], [0.256, 7.785, 14.659], [1.792, 4.246, 14.535], [1.11, 1.686, 15.408], [2.749, 8.826, 15.586], [4.363, 5.294, 15.569], [0.245, 9.876, 16.536], [1.862, 6.318, 16.581], [3.594, 2.767, 16.49], [2.75, 0.281, 17.486], [4.387, 7.396, 17.564], [1.075, 3.805, 17.46], [0.268, 1.32, 18.399], [1.882, 8.468, 18.479], [3.576, 4.89, 18.492], [2.825, 2.368, 19.398], [4.397, 9.547, 19.411], [1.033, 5.969, 19.43], [0.326, 3.388, 20.388], [1.913, 10.59, 20.419], [3.473, 7.059, 20.526], [4.412, 0.876, 21.38], [0.931, 8.22, 21.355], [2.879, 4.449, 21.353]]}}, {"contact_face": "(110)", "contact_strains_percent": [1.1, -6.6], "area_angstrom2": 53.8, "formula": "C156Ag38Sc14", "electron_barrier_eV": 4.24, "hole_barrier_eV": 1.05, "interface_energy_J_per_m2": 3.51, "rough_electron_barriers_at_the_semiconductors_upper_and_lower_faces_from_the_field_in_its_middle_eV": [4.17, 4.32], "k_mesh": [4, 4, 1], "largest_force_eV_per_angstrom": 0.21, "relaxation_settled": true, "thickest_mixed_layer_angstrom": 0.0, "contact_atoms": 52, "contact_atoms_over_3.6_angstrom_from_the_semiconductors": 39, "structure_from_the_learned_potential": {"lattice_angstrom": [[2.518, 7.121, 0.0], [-7.553, 0.0, 0.0], [0.318, -0.786, 34.535]], "species": ["Ag", "Ag", "Ag", "Ag", "Ag", "Ag", "Ag", "Ag", "Ag", "Sc", "Sc", "Sc", "Sc", "Sc", "C", "C", "C", "C", "C", "C", "C", "C", "C", "C", "C", "C", "C", "C", "C", "C", "C", "C", "C", "C", "C", "C", "C", "C", "C", "C", "C", "C", "C", "C", "C", "C", "C", "C", "C", "C", "C", "C", "C", "C", "C", "C", "C", "C", "C", "C", "C", "C", "C", "C", "C", "C", "C", "C", "C", "C", "C", "C", "C", "C", "C", "C", "C", "C", "C", "C", "C", "C", "C", "C", "C", "C", "C", "C", "C", "C", "C", "C", "C", "C", "C", "C", "C", "C", "C", "C", "C", "C", "C", "C", "C", "C", "C", "C", "C", "C", "C", "C", "C", "C", "C", "C", "C", "C", "C", "C", "C", "C", "C", "C", "C", "C", "C", "C", "C", "C", "C", "C", "C", "C", "C", "C", "C", "C", "C", "C", "C", "C", "C", "C", "C", "C", "C", "C", "C", "C", "C", "C", "C", "C", "C", "C", "C", "C", "C", "C", "C", "C", "C", "C", "C", "C", "C", "C", "C", "C", "Sc", "Sc", "Ag", "Sc", "Ag", "Ag", "Ag", "Ag", "Ag", "Ag", "Ag", "Ag", "Ag", "Ag", "Ag", "Ag", "Ag", "Sc", "Sc", "Sc", "Ag", "Ag", "Ag", "Ag", "Ag", "Ag", "Ag", "Ag", "Ag", "Ag", "Ag", "Ag", "Sc", "Sc", "Sc", "Ag", "Ag", "Ag"], "cartesian_positions_angstrom": [[-2.221, 4.679, -13.536], [0.995, 6.978, -13.467], [-5.594, 2.245, -13.461], [-0.681, 2.412, -12.617], [-4.886, 4.806, -12.62], [-4.193, 0.087, -12.351], [-0.0, 4.926, -11.664], [-3.224, 2.826, -11.646], [-6.925, 0.222, -11.574], [-2.301, 0.379, -10.184], [-2.351, 5.372, -9.868], [-5.111, 1.73, -9.84], [-5.301, 5.118, -9.79], [-0.753, 2.675, -9.677], [-5.055, 0.007, -8.243], [-3.767, 0.834, -8.229], [-0.025, 0.003, -8.222], [-1.271, 0.847, -8.209], [-3.757, 4.43, -8.209], [-5.035, 3.564, -8.206], [-6.337, 0.86, -8.208], [-2.485, 3.603, -8.173], [-0.006, 7.112, -8.131], [-1.246, 4.425, -8.139], [1.264, 4.434, -8.079], [0.031, 3.638, -8.061], [-3.774, 1.784, -6.958], [-2.522, 2.652, -6.962], [-5.036, 2.652, -6.959], [-2.523, 6.224, -6.954], [-5.04, 6.223, -6.94], [-6.303, 1.771, -6.935], [-3.778, 5.348, -6.937], [-1.261, 1.789, -6.934], [-1.255, 5.365, -6.923], [0.005, 6.225, -6.917], [0.006, 2.655, -6.904], [1.267, 5.354, -6.888], [-3.775, 0.892, -5.683], [-5.036, 0.005, -5.682], [-3.77, 4.45, -5.681], [-1.27, 4.453, -5.662], [-1.26, 0.884, -5.673], [-5.027, 3.556, -5.671], [-6.293, 0.892, -5.667], [-2.52, 3.547, -5.667], [-7.548, 0.0, -5.672], [-2.521, -0.005, -5.654], [1.263, 4.446, -5.647], [-0.006, 3.559, -5.646], [-2.524, 6.231, -4.414], [-2.518, 2.66, -4.403], [-5.036, 2.668, -4.408], [-1.265, 5.343, -4.402], [-5.032, 6.233, -4.408], [-3.781, 1.778, -4.414], [-3.779, 5.336, -4.412], [-1.255, 1.778, -4.409], [0.002, 6.226, -4.398], [-6.294, 1.779, -4.405], [0.001, 2.67, -4.399], [1.266, 5.338, -4.399], [-2.518, 0.0, -3.147], [-1.259, 4.451, -3.147], [-2.518, 3.561, -3.147], [-3.777, 0.89, -3.147], [-7.553, 0.0, -3.147], [1.259, 4.451, -3.147], [0.0, 3.561, -3.147], [-1.259, 0.89, -3.147], [-5.036, 0.0, -3.147], [-3.777, 4.451, -3.147], [-5.036, 3.561, -3.147], [-6.294, 0.89, -3.147], [-1.259, 1.78, -1.888], [0.0, 6.231, -1.888], [-1.259, 5.341, -1.888], [-2.518, 2.67, -1.888], [-6.294, 1.78, -1.888], [-5.036, 6.231, -1.888], [1.259, 5.341, -1.888], [0.0, 2.67, -1.888], [-3.777, 1.78, -1.888], [-2.518, 6.231, -1.888], [-3.777, 5.341, -1.888], [-5.036, 2.67, -1.888], [0.0, 3.561, -0.629], [-1.259, 0.89, -0.629], [-2.518, 0.0, -0.629], [-1.259, 4.451, -0.629], [-5.036, 3.561, -0.629], [-6.294, 0.89, -0.629], [0.0, 0.0, -0.629], [1.259, 4.451, -0.629], [-2.518, 3.561, -0.629], [-3.777, 0.89, -0.629], [-5.036, 0.0, -0.629], [-3.777, 4.451, -0.629], [1.259, 5.341, 0.629], [0.0, 2.67, 0.629], [-1.259, 1.78, 0.629], [0.0, 6.231, 0.629], [-3.777, 5.341, 0.629], [-5.036, 2.67, 0.629], [-6.294, 1.78, 0.629], [-5.036, 6.231, 0.629], [-1.259, 5.341, 0.629], [-2.518, 2.67, 0.629], [-3.777, 1.78, 0.629], [-2.518, 6.231, 0.629], [-7.553, 0.0, 1.888], [1.259, 4.451, 1.888], [0.0, 3.561, 1.888], [-1.259, 0.89, 1.888], [-5.036, 0.0, 1.888], [-3.777, 4.451, 1.888], [-5.036, 3.561, 1.888], [-6.294, 0.89, 1.888], [-2.518, 0.0, 1.888], [-1.259, 4.451, 1.888], [-2.518, 3.561, 1.888], [-3.777, 0.89, 1.888], [-6.294, 1.78, 3.147], [-5.036, 6.231, 3.147], [1.259, 5.341, 3.147], [0.0, 2.67, 3.147], [-3.777, 1.78, 3.147], [-2.518, 6.231, 3.147], [-3.777, 5.341, 3.147], [-5.036, 2.67, 3.147], [-1.259, 1.78, 3.147], [0.0, 6.231, 3.147], [-1.259, 5.341, 3.147], [-2.518, 2.67, 3.147], [-5.038, -0.003, 4.406], [0.008, 3.551, 4.413], [-2.517, 0.006, 4.407], [-5.039, 3.559, 4.406], [-3.779, 4.447, 4.4], [-1.256, 0.897, 4.408], [0.001, 0.003, 4.403], [-2.515, 3.566, 4.419], [-6.296, 0.892, 4.41], [-3.779, 0.889, 4.406], [1.257, 4.45, 4.407], [-1.247, 4.446, 4.416], [-2.525, 6.207, 5.657], [-0.01, 6.21, 5.663], [0.007, 2.661, 5.679], [-1.261, 1.801, 5.673], [-3.778, 5.346, 5.671], [-2.52, 2.666, 5.684], [-5.031, 2.659, 5.68], [-6.287, 1.796, 5.686], [-5.04, 6.209, 5.673], [1.254, 5.355, 5.688], [-1.271, 5.345, 5.683], [-3.774, 1.81, 5.698], [-3.775, 0.777, 6.807], [-0.02, 0.075, 6.844], [-3.773, 4.427, 6.868], [-5.022, 0.018, 6.884], [-6.301, 0.801, 6.888], [-5.039, 3.602, 6.89], [1.269, 4.383, 6.898], [-2.524, 0.035, 6.907], [-1.265, 0.87, 6.919], [-0.001, 3.621, 6.915], [-2.524, 3.591, 6.964], [-1.26, 4.441, 6.968], [-1.082, 2.494, 8.502], [-1.319, 6.199, 8.588], [1.704, 5.991, 8.652], [-4.08, 3.766, 8.859], [-5.934, 1.586, 8.907], [0.628, 4.03, 10.387], [-3.058, 1.526, 10.446], [-3.755, 6.42, 10.489], [-2.123, 4.183, 11.05], [1.126, 6.608, 11.312], [-5.571, 1.873, 11.536], [-0.701, 2.046, 12.209], [-4.772, 4.446, 12.284], [-1.529, 6.706, 12.264], [-4.173, 7.008, 13.318], [-3.316, 2.218, 13.276], [0.062, 4.582, 13.218], [-5.983, 2.466, 14.296], [-2.602, 4.802, 14.216], [-1.808, 0.046, 14.228], [-1.102, 2.628, 15.206], [-5.272, 5.033, 15.231], [-4.461, 0.265, 15.24], [-7.123, 0.474, 16.18], [-3.742, 2.844, 16.163], [-0.389, 5.2, 16.151], [1.15, 3.041, 17.153], [-3.053, 5.423, 17.147], [-2.23, 0.659, 17.151], [-4.88, 0.87, 18.101], [-1.504, 3.24, 18.063], [1.833, 5.609, 18.094], [-4.152, 3.443, 19.044], [-0.836, 5.822, 19.081], [0.009, 1.054, 19.053], [0.733, 3.627, 20.012], [-3.517, 6.036, 20.074], [-2.651, 1.28, 20.058]]}, "structure_relaxed_in_r2scan": {"lattice_angstrom": [[2.518, 7.121, 0.0], [-7.553, 0.0, 0.0], [0.338, -0.617, 34.3]], "species": ["Ag", "Ag", "Ag", "Ag", "Ag", "Ag", "Ag", "Ag", "Ag", "Sc", "Sc", "Sc", "Sc", "Sc", "C", "C", "C", "C", "C", "C", "C", "C", "C", "C", "C", "C", "C", "C", "C", "C", "C", "C", "C", "C", "C", "C", "C", "C", "C", "C", "C", "C", "C", "C", "C", "C", "C", "C", "C", "C", "C", "C", "C", "C", "C", "C", "C", "C", "C", "C", "C", "C", "C", "C", "C", "C", "C", "C", "C", "C", "C", "C", "C", "C", "C", "C", "C", "C", "C", "C", "C", "C", "C", "C", "C", "C", "C", "C", "C", "C", "C", "C", "C", "C", "C", "C", "C", "C", "C", "C", "C", "C", "C", "C", "C", "C", "C", "C", "C", "C", "C", "C", "C", "C", "C", "C", "C", "C", "C", "C", "C", "C", "C", "C", "C", "C", "C", "C", "C", "C", "C", "C", "C", "C", "C", "C", "C", "C", "C", "C", "C", "C", "C", "C", "C", "C", "C", "C", "C", "C", "C", "C", "C", "C", "C", "C", "C", "C", "C", "C", "C", "C", "C", "C", "C", "C", "C", "C", "C", "C", "Sc", "Sc", "Ag", "Sc", "Ag", "Ag", "Ag", "Ag", "Ag", "Ag", "Ag", "Ag", "Ag", "Ag", "Ag", "Ag", "Ag", "Sc", "Sc", "Sc", "Ag", "Ag", "Ag", "Ag", "Ag", "Ag", "Ag", "Ag", "Ag", "Ag", "Ag", "Ag", "Sc", "Sc", "Sc", "Ag", "Ag", "Ag"], "cartesian_positions_angstrom": [[-2.276, 4.683, -13.463], [0.958, 6.966, -13.416], [-5.665, 2.271, -13.327], [-0.765, 2.389, -12.53], [-4.934, 4.83, -12.551], [-4.221, 0.095, -12.294], [-0.036, 4.912, -11.631], [-3.249, 2.892, -11.534], [-6.921, 0.248, -11.528], [-2.255, 0.358, -10.231], [-2.292, 5.435, -9.803], [-5.044, 1.78, -9.721], [-5.274, 5.136, -9.733], [-0.722, 2.586, -9.618], [-5.051, 0.017, -8.22], [-3.764, 0.824, -8.181], [-0.027, 0.024, -8.215], [-1.282, 0.844, -8.191], [-3.746, 4.432, -8.18], [-5.024, 3.575, -8.19], [-6.338, 0.862, -8.179], [-2.486, 3.609, -8.132], [-0.011, 7.117, -8.127], [-1.238, 4.392, -8.129], [1.26, 4.415, -8.055], [0.04, 3.653, -8.039], [-3.769, 1.784, -6.954], [-2.515, 2.644, -6.95], [-5.03, 2.656, -6.941], [-2.523, 6.23, -6.943], [-5.039, 6.222, -6.942], [-6.3, 1.777, -6.931], [-3.774, 5.354, -6.938], [-1.264, 1.777, -6.936], [-1.255, 5.368, -6.92], [0.004, 6.216, -6.925], [0.005, 2.644, -6.906], [1.265, 5.357, -6.895], [-3.778, 0.885, -5.678], [-5.038, 0.002, -5.674], [-3.777, 4.455, -5.67], [-1.264, 4.445, -5.668], [-1.26, 0.884, -5.667], [-5.031, 3.558, -5.669], [-6.291, 0.89, -5.663], [-2.525, 3.562, -5.67], [-7.548, 0.006, -5.677], [-2.522, 0.001, -5.66], [1.265, 4.45, -5.642], [0.001, 3.567, -5.651], [-2.516, 6.229, -4.409], [-2.522, 2.667, -4.41], [-5.03, 2.669, -4.408], [-1.261, 5.34, -4.406], [-5.034, 6.232, -4.409], [-3.777, 1.776, -4.414], [-3.777, 5.344, -4.407], [-1.26, 1.783, -4.407], [-0.002, 6.229, -4.404], [-6.293, 1.783, -4.404], [0.0, 2.67, -4.402], [1.26, 5.344, -4.397], [-2.518, 0.0, -3.147], [-1.259, 4.451, -3.147], [-2.518, 3.561, -3.147], [-3.777, 0.89, -3.147], [-7.553, 0.0, -3.147], [1.259, 4.451, -3.147], [0.0, 3.561, -3.147], [-1.259, 0.89, -3.147], [-5.036, 0.0, -3.147], [-3.777, 4.451, -3.147], [-5.036, 3.561, -3.147], [-6.294, 0.89, -3.147], [-1.259, 1.78, -1.888], [0.0, 6.231, -1.888], [-1.259, 5.341, -1.888], [-2.518, 2.67, -1.888], [-6.294, 1.78, -1.888], [-5.036, 6.231, -1.888], [1.259, 5.341, -1.888], [0.0, 2.67, -1.888], [-3.777, 1.78, -1.888], [-2.518, 6.231, -1.888], [-3.777, 5.341, -1.888], [-5.036, 2.67, -1.888], [0.0, 3.561, -0.629], [-1.259, 0.89, -0.629], [-2.518, 0.0, -0.629], [-1.259, 4.451, -0.629], [-5.036, 3.561, -0.629], [-6.294, 0.89, -0.629], [0.0, 0.0, -0.629], [1.259, 4.451, -0.629], [-2.518, 3.561, -0.629], [-3.777, 0.89, -0.629], [-5.036, 0.0, -0.629], [-3.777, 4.451, -0.629], [1.259, 5.341, 0.629], [0.0, 2.67, 0.629], [-1.259, 1.78, 0.629], [0.0, 6.231, 0.629], [-3.777, 5.341, 0.629], [-5.036, 2.67, 0.629], [-6.294, 1.78, 0.629], [-5.036, 6.231, 0.629], [-1.259, 5.341, 0.629], [-2.518, 2.67, 0.629], [-3.777, 1.78, 0.629], [-2.518, 6.231, 0.629], [-7.553, 0.0, 1.888], [1.259, 4.451, 1.888], [0.0, 3.561, 1.888], [-1.259, 0.89, 1.888], [-5.036, 0.0, 1.888], [-3.777, 4.451, 1.888], [-5.036, 3.561, 1.888], [-6.294, 0.89, 1.888], [-2.518, 0.0, 1.888], [-1.259, 4.451, 1.888], [-2.518, 3.561, 1.888], [-3.777, 0.89, 1.888], [-6.294, 1.78, 3.147], [-5.036, 6.231, 3.147], [1.259, 5.341, 3.147], [0.0, 2.67, 3.147], [-3.777, 1.78, 3.147], [-2.518, 6.231, 3.147], [-3.777, 5.341, 3.147], [-5.036, 2.67, 3.147], [-1.259, 1.78, 3.147], [0.0, 6.231, 3.147], [-1.259, 5.341, 3.147], [-2.518, 2.67, 3.147], [-5.035, -0.001, 4.405], [0.001, 3.564, 4.402], [-2.511, -0.003, 4.414], [-5.033, 3.563, 4.406], [-3.773, 4.449, 4.407], [-1.254, 0.897, 4.409], [0.002, 0.004, 4.403], [-2.517, 3.564, 4.406], [-6.296, 0.89, 4.406], [-3.77, 0.879, 4.399], [1.259, 4.443, 4.403], [-1.257, 4.446, 4.41], [-2.517, 6.189, 5.656], [0.0, 6.199, 5.677], [0.006, 2.678, 5.671], [-1.261, 1.81, 5.663], [-3.781, 5.342, 5.684], [-2.519, 2.679, 5.684], [-5.036, 2.668, 5.683], [-6.293, 1.806, 5.672], [-5.038, 6.206, 5.676], [1.263, 5.344, 5.682], [-1.258, 5.332, 5.676], [-3.774, 1.823, 5.685], [-3.783, 0.776, 6.736], [-0.012, 0.092, 6.807], [-3.771, 4.422, 6.89], [-5.025, 0.035, 6.859], [-6.296, 0.813, 6.842], [-5.042, 3.59, 6.896], [1.273, 4.401, 6.9], [-2.53, 0.058, 6.886], [-1.261, 0.88, 6.888], [0.012, 3.623, 6.892], [-2.526, 3.595, 6.928], [-1.261, 4.433, 6.971], [-1.124, 2.533, 8.464], [-1.343, 6.18, 8.565], [1.64, 6.016, 8.562], [-4.092, 3.982, 8.942], [-5.763, 1.812, 8.708], [0.558, 4.15, 10.313], [-3.101, 1.669, 10.364], [-3.777, 6.645, 10.34], [-2.147, 4.363, 11.011], [1.078, 6.754, 11.189], [-5.621, 2.032, 11.391], [-0.749, 2.18, 12.124], [-4.791, 4.603, 12.143], [-1.56, 6.869, 12.186], [-4.211, 7.152, 13.164], [-3.367, 2.37, 13.154], [0.039, 4.738, 13.094], [-6.029, 2.606, 14.164], [-2.637, 4.949, 14.073], [-1.84, 0.203, 14.1], [-1.144, 2.78, 15.115], [-5.304, 5.176, 15.103], [-4.496, 0.407, 15.14], [-7.156, 0.618, 16.04], [-3.792, 2.989, 16.028], [-0.418, 5.349, 16.012], [1.108, 3.182, 17.022], [-3.083, 5.56, 17.003], [-2.266, 0.809, 17.019], [-4.92, 1.009, 17.956], [-1.555, 3.383, 17.905], [1.809, 5.755, 17.903], [-4.213, 3.593, 18.91], [-0.852, 5.977, 18.912], [-0.048, 1.213, 18.915], [0.682, 3.779, 19.877], [-3.53, 6.209, 19.922], [-2.714, 1.426, 19.954]]}}, {"contact_face": "(121)", "contact_strains_percent": [-0.8, -2.6], "area_angstrom2": 35.9, "formula": "C96Ag24Sc9", "electron_barrier_eV": 4.12, "hole_barrier_eV": 1.17, "interface_energy_J_per_m2": 3.93, "rough_electron_barriers_at_the_semiconductors_upper_and_lower_faces_from_the_field_in_its_middle_eV": [4.26, 3.98], "k_mesh": [6, 4, 1], "largest_force_eV_per_angstrom": 0.233, "relaxation_settled": true, "thickest_mixed_layer_angstrom": 0.0, "contact_atoms": 33, "contact_atoms_over_3.6_angstrom_from_the_semiconductors": 25, "structure_from_the_learned_potential": {"lattice_angstrom": [[-5.035, 0.0, 0.0], [-2.518, -7.121, 0.0], [-0.349, 0.554, 33.29]], "species": ["Ag", "Ag", "Sc", "Ag", "Ag", "Ag", "Ag", "Ag", "Ag", "Sc", "Sc", "C", "C", "C", "C", "C", "C", "C", "C", "C", "C", "C", "C", "C", "C", "C", "C", "C", "C", "C", "C", "C", "C", "C", "C", "C", "C", "C", "C", "C", "C", "C", "C", "C", "C", "C", "C", "C", "C", "C", "C", "C", "C", "C", "C", "C", "C", "C", "C", "C", "C", "C", "C", "C", "C", "C", "C", "C", "C", "C", "C", "C", "C", "C", "C", "C", "C", "C", "C", "C", "C", "C", "C", "C", "C", "C", "C", "C", "C", "C", "C", "C", "C", "C", "C", "C", "C", "C", "C", "C", "C", "C", "C", "C", "C", "C", "C", "Sc", "Sc", "Sc", "Ag", "Ag", "Ag", "Ag", "Ag", "Sc", "Ag", "Ag", "Ag", "Ag", "Ag", "Ag", "Sc", "Ag", "Ag", "Ag", "Ag", "Sc", "Ag"], "cartesian_positions_angstrom": [[-2.079, -1.997, -13.049], [-4.452, -0.47, -13.008], [-4.492, -6.249, -12.743], [-2.01, -4.745, -12.67], [-4.599, -3.313, -12.753], [-0.823, -1.191, -10.79], [-3.814, -4.761, -10.41], [-6.266, -6.264, -10.369], [-3.349, -2.025, -10.33], [-6.268, -3.565, -8.601], [-3.835, -7.0, -8.415], [-1.263, -1.807, -6.933], [-5.044, -4.492, -6.931], [-2.51, -4.492, -6.934], [-3.777, -5.308, -6.934], [-5.046, -0.951, -6.916], [-2.524, -0.957, -6.917], [-6.294, -5.242, -6.821], [-3.787, -1.654, -6.798], [-3.778, -2.699, -5.707], [-6.294, -6.263, -5.695], [-3.776, -6.233, -5.684], [-1.258, -2.692, -5.669], [-7.556, -7.106, -5.661], [-5.035, -3.552, -5.669], [-2.516, -3.549, -5.674], [-5.032, -7.107, -5.666], [-6.294, -5.343, -4.404], [-5.037, -0.89, -4.403], [-2.516, -0.886, -4.407], [-2.52, -4.455, -4.41], [-5.034, -4.454, -4.407], [-1.26, -1.779, -4.407], [-3.778, -5.347, -4.406], [-3.776, -1.772, -4.405], [-5.036, -3.561, -3.147], [-6.294, -6.231, -3.147], [-2.518, -3.561, -3.147], [-3.777, -6.231, -3.147], [-2.518, 0.0, -3.147], [-3.777, -2.67, -3.147], [0.0, 0.0, -3.147], [-1.259, -2.67, -3.147], [-3.777, -1.78, -1.888], [-5.036, -4.451, -1.888], [-1.259, -1.78, -1.888], [-2.518, -4.451, -1.888], [-3.777, -5.341, -1.888], [-2.518, -0.89, -1.888], [-6.294, -5.341, -1.888], [-5.036, -0.89, -1.888], [-2.518, 0.0, -0.629], [-3.777, -2.67, -0.629], [0.0, 0.0, -0.629], [-1.259, -2.67, -0.629], [-2.518, -3.561, -0.629], [-3.777, -6.231, -0.629], [-5.036, -3.561, -0.629], [-6.294, -6.231, -0.629], [-3.777, -5.341, 0.629], [-2.518, -0.89, 0.629], [-6.294, -5.341, 0.629], [-5.036, -0.89, 0.629], [-1.259, -1.78, 0.629], [-2.518, -4.451, 0.629], [-3.777, -1.78, 0.629], [-5.036, -4.451, 0.629], [-2.518, -3.561, 1.888], [-3.777, -6.231, 1.888], [-5.036, -3.561, 1.888], [-6.294, -6.231, 1.888], [0.0, 0.0, 1.888], [-1.259, -2.67, 1.888], [-2.518, 0.0, 1.888], [-3.777, -2.67, 1.888], [-1.259, -1.78, 3.147], [-2.518, -4.451, 3.147], [-3.777, -1.78, 3.147], [-5.036, -4.451, 3.147], [-6.294, -5.341, 3.147], [-5.036, -0.89, 3.147], [-3.777, -5.341, 3.147], [-2.518, -0.89, 3.147], [-5.036, -7.12, 4.413], [-1.263, -2.667, 4.399], [-6.297, -6.239, 4.412], [-3.782, -2.668, 4.41], [-5.038, -3.561, 4.398], [-2.524, -3.562, 4.407], [-3.778, -6.237, 4.416], [-2.52, -7.131, 4.399], [-6.292, -5.346, 5.678], [-5.034, -4.472, 5.666], [-3.774, -5.345, 5.674], [-2.522, -0.895, 5.682], [-3.774, -1.755, 5.663], [-2.52, -4.491, 5.692], [-1.272, -1.755, 5.663], [-5.039, -0.906, 5.68], [-1.269, -2.698, 6.885], [-5.036, -3.468, 6.856], [-3.77, -2.7, 6.884], [-6.309, -6.288, 6.953], [-3.779, -6.28, 6.945], [-2.517, -3.503, 6.848], [-5.039, -7.13, 6.958], [-2.524, -7.129, 6.889], [-5.065, -4.969, 8.333], [-2.5, -1.977, 8.602], [-2.551, -6.546, 8.902], [-1.391, -4.134, 10.752], [0.136, -1.819, 10.541], [-5.171, -7.047, 10.698], [-3.882, -4.572, 10.903], [-5.129, -2.87, 13.164], [-2.625, -7.063, 12.731], [-2.608, -1.515, 12.947], [-2.604, -4.263, 13.349], [-5.161, -5.719, 13.224], [-1.698, -2.86, 15.615], [-4.174, -7.18, 15.412], [-4.176, -1.418, 15.422], [-4.268, -4.298, 15.671], [-1.736, -5.741, 15.592], [-5.731, -7.066, 17.883], [-5.835, -4.24, 18.139], [-3.274, -5.627, 18.042], [-0.717, -1.374, 17.921], [-3.307, -2.822, 17.994]]}, "structure_relaxed_in_r2scan": {"lattice_angstrom": [[-5.035, 0.0, 0.0], [-2.518, -7.121, 0.0], [-0.456, 0.454, 33.092]], "species": ["Ag", "Ag", "Sc", "Ag", "Ag", "Ag", "Ag", "Ag", "Ag", "Sc", "Sc", "C", "C", "C", "C", "C", "C", "C", "C", "C", "C", "C", "C", "C", "C", "C", "C", "C", "C", "C", "C", "C", "C", "C", "C", "C", "C", "C", "C", "C", "C", "C", "C", "C", "C", "C", "C", "C", "C", "C", "C", "C", "C", "C", "C", "C", "C", "C", "C", "C", "C", "C", "C", "C", "C", "C", "C", "C", "C", "C", "C", "C", "C", "C", "C", "C", "C", "C", "C", "C", "C", "C", "C", "C", "C", "C", "C", "C", "C", "C", "C", "C", "C", "C", "C", "C", "C", "C", "C", "C", "C", "C", "C", "C", "C", "C", "C", "Sc", "Sc", "Sc", "Ag", "Ag", "Ag", "Ag", "Ag", "Sc", "Ag", "Ag", "Ag", "Ag", "Ag", "Ag", "Sc", "Ag", "Ag", "Ag", "Ag", "Sc", "Ag"], "cartesian_positions_angstrom": [[-1.979, -1.972, -12.917], [-4.361, -0.442, -12.853], [-4.381, -6.273, -12.434], [-1.938, -4.713, -12.547], [-4.481, -3.306, -12.706], [-0.575, -1.488, -10.692], [-3.913, -4.522, -10.192], [-6.418, -6.161, -10.231], [-3.112, -1.84, -10.121], [-6.286, -3.474, -8.494], [-3.828, -7.028, -8.443], [-1.262, -1.776, -6.917], [-5.038, -4.533, -6.913], [-2.516, -4.528, -6.914], [-3.776, -5.349, -6.912], [-5.041, -0.944, -6.9], [-2.523, -0.935, -6.889], [-6.295, -5.242, -6.762], [-3.782, -1.641, -6.812], [-3.782, -2.696, -5.728], [-6.298, -6.271, -5.683], [-3.775, -6.235, -5.666], [-1.26, -2.682, -5.678], [-7.558, -7.116, -5.673], [-5.036, -3.551, -5.688], [-2.52, -3.546, -5.684], [-5.032, -7.11, -5.669], [-6.294, -5.331, -4.406], [-5.035, -0.896, -4.41], [-2.519, -0.891, -4.41], [-2.522, -4.452, -4.411], [-5.034, -4.449, -4.41], [-1.261, -1.785, -4.409], [-3.779, -5.344, -4.406], [-3.776, -1.775, -4.409], [-5.036, -3.561, -3.147], [-6.294, -6.231, -3.147], [-2.518, -3.561, -3.147], [-3.777, -6.231, -3.147], [-2.518, 0.0, -3.147], [-3.777, -2.67, -3.147], [0.0, 0.0, -3.147], [-1.259, -2.67, -3.147], [-3.777, -1.78, -1.888], [-5.036, -4.451, -1.888], [-1.259, -1.78, -1.888], [-2.518, -4.451, -1.888], [-3.777, -5.341, -1.888], [-2.518, -0.89, -1.888], [-6.294, -5.341, -1.888], [-5.036, -0.89, -1.888], [-2.518, 0.0, -0.629], [-3.777, -2.67, -0.629], [0.0, 0.0, -0.629], [-1.259, -2.67, -0.629], [-2.518, -3.561, -0.629], [-3.777, -6.231, -0.629], [-5.036, -3.561, -0.629], [-6.294, -6.231, -0.629], [-3.777, -5.341, 0.629], [-2.518, -0.89, 0.629], [-6.294, -5.341, 0.629], [-5.036, -0.89, 0.629], [-1.259, -1.78, 0.629], [-2.518, -4.451, 0.629], [-3.777, -1.78, 0.629], [-5.036, -4.451, 0.629], [-2.518, -3.561, 1.888], [-3.777, -6.231, 1.888], [-5.036, -3.561, 1.888], [-6.294, -6.231, 1.888], [0.0, 0.0, 1.888], [-1.259, -2.67, 1.888], [-2.518, 0.0, 1.888], [-3.777, -2.67, 1.888], [-1.259, -1.78, 3.147], [-2.518, -4.451, 3.147], [-3.777, -1.78, 3.147], [-5.036, -4.451, 3.147], [-6.294, -5.341, 3.147], [-5.036, -0.89, 3.147], [-3.777, -5.341, 3.147], [-2.518, -0.89, 3.147], [-5.033, -7.115, 4.412], [-1.259, -2.667, 4.411], [-6.294, -6.238, 4.409], [-3.776, -2.667, 4.409], [-5.037, -3.56, 4.397], [-2.517, -3.55, 4.402], [-3.771, -6.238, 4.409], [-2.516, -7.125, 4.408], [-6.296, -5.351, 5.677], [-5.033, -4.468, 5.641], [-3.781, -5.348, 5.672], [-2.519, -0.879, 5.686], [-3.772, -1.745, 5.679], [-2.52, -4.507, 5.674], [-1.261, -1.744, 5.677], [-5.037, -0.892, 5.703], [-1.257, -2.754, 6.866], [-5.02, -3.518, 6.823], [-3.75, -2.747, 6.869], [-6.32, -6.254, 6.939], [-3.779, -6.242, 6.931], [-2.503, -3.477, 6.736], [-5.044, -7.092, 6.978], [-2.532, -7.102, 6.907], [-5.105, -4.966, 8.359], [-2.48, -1.77, 8.46], [-2.554, -6.534, 8.937], [-1.642, -3.737, 10.63], [0.326, -1.863, 10.525], [-5.136, -7.148, 10.696], [-4.085, -4.654, 10.96], [-5.21, -2.929, 13.134], [-2.713, -7.119, 12.719], [-2.69, -1.552, 12.989], [-2.672, -4.309, 13.303], [-5.263, -5.764, 13.223], [-1.75, -2.918, 15.579], [-4.253, -7.236, 15.395], [-4.246, -1.475, 15.403], [-4.331, -4.357, 15.633], [-1.813, -5.798, 15.589], [-5.771, -7.098, 17.879], [-5.865, -4.297, 18.098], [-3.325, -5.66, 18.062], [-0.746, -1.414, 17.869], [-3.34, -2.862, 17.917]]}}], "notes_on_the_results": {"notes": ["the search could add or remove atoms at the chemical potentials given, as if from a reservoir, and the interface energy includes what that gained; had the two crystals been their only source, with pure elements left over, the same cells would give 4.02 J/m², or less if those elements reacted in turn"]}, "run_times": ["structure search with the learned potential PET-MAD, 4 runs (123 to 220 atoms): 955 to 1,298 s each on 16 vCPUs (AMD EPYC).", "r²SCAN relaxation in our DFT code, 4 runs (123 to 220 atoms): 335 to 1,098 s each on 16 vCPUs (Intel Xeon).", "r²SCAN single point in our DFT code (123 atoms): 265 s on 16 vCPUs (Intel Xeon).", "r²SCAN single point in our DFT code, 3 runs (129 to 220 atoms): 172 to 429 s each on 16 vCPUs (AMD EPYC, Intel Xeon)."]}